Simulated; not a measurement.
{"formula": "AgAu5Zn8", "space_group": "I-4", "property": "electric field gradients and quadrupole couplings", "method": {"name": "r²SCAN", "program": "dft", "known_error": "These runs use's own PAW data, which differ from the ground state's."}, "notes": ["The gradients are for atoms at rest. Vzz is the tensor's principal value of largest size. A coupling is the size of eQVzz/h, for the isotope's tabulated quadrupole moment Q (Stone, IAEA, INDC(NDS)-0833, 2021). A site's number counts its element's sites in the structure's order.", "Spin–orbit coupling is left out, which can move the gradients at and beside Au. In our tests it moved some heavy elements' by next to nothing, and Bi's in Bi₂Se₃ by over half."], "caution": "Some of these results are doubtful; see the notes after them.", "structure": {"cell": {"a": 7.359, "c": 8.456}, "sites": [["Ag", "2a", 0, 0, 0], ["Au", "2c", 0, 0.5, 0.25], ["Au", "8g", 0.1399, 0.2842, 0.6677], ["Zn", "8g", 0.0726, 0.1666, 0.3536], ["Zn", "8g", 0.0981, 0.3402, 0.986]], "relaxed_in": "r²SCAN", "starting_structure": "a calculated one from the Alexandria database"}, "values": {"sites": {"Ag": {"Vzz_1e21_V_per_m2": 2.29, "asymmetry": 0.0}, "Au1": {"Vzz_1e21_V_per_m2": -9.08, "asymmetry": 0.0, "Vzz_axis": "along c", "isotope": "197Au", "quadrupole_coupling_size_MHz": 120, "highest_NQR_line_MHz": 60.1}, "Au2": {"Vzz_1e21_V_per_m2": 7.83, "asymmetry": 0.9, "Vzz_axis": "at 85° to its shortest bond (to Zn)", "isotope": "197Au", "quadrupole_coupling_size_MHz": 104, "highest_NQR_line_MHz": 58.4}, "Zn1": {"Vzz_1e21_V_per_m2": -3.62, "asymmetry": 0.99, "isotope": "67Zn", "quadrupole_coupling_size_MHz": 10.7, "highest_NQR_line_MHz": 2.83}, "Zn2": {"Vzz_1e21_V_per_m2": -2.62, "asymmetry": 0.85, "isotope": "67Zn", "quadrupole_coupling_size_MHz": 7.74, "highest_NQR_line_MHz": 2.1}}}, "ground_state": {"method": "r²SCAN", "program": "dft", "energy_above_hull_meV_per_atom": 72, "magnetic_order": "none"}, "notes_on_the_results": {"notes": ["At Au1, a coarser mesh of k-points changes the gradient by 10%.", "At Au2, a coarser mesh of k-points changes the gradient by 6%.", "By Löwdin's projections in the DFT code, Au1's d orbitals hold 9.79 electrons, and dxy + dx²−y² − (dxz + dyz)/2 − dz² is +0.02, with z along the axis of Vzz; Au2's d orbitals hold 9.77 electrons, and dxy + dx²−y² − (dxz + dyz)/2 − dz² is −0.01, with z along the axis of Vzz. These counts move charge from anions to cations, so they compare only between sites with like neighbours, and to about 0.03 electron. A positive imbalance makes Vzz more positive, but uneven p orbitals, which aren't counted, often outweigh it.", "The gradient at Au1 and Au2 is less sure than the known error says. Those of linear gold(I) were 11 to 38% too small, and those of square-planar gold(III) up to 1.9 mm/s off, most of all where the measured one is near zero.", "At Ag, Zn1 and Zn2, a coarser mesh of k-points may change the gradient by up to a quarter, or by 0.04 × 10²¹ V/m² where it is small.", "Where the asymmetry is near 1, Vzz's sign and axis say little."]}, "run_times": {"this_property": ["r²SCAN single point with electric field gradients (14 atoms, 864 k-points): 3.6 min on 4 vCPUs (Intel Xeon).", "r²SCAN single point with electric field gradients on a coarser k-mesh as a check (14 atoms, 384 k-points): 25 s on 4 vCPUs (Intel Xeon).", "r²SCAN single point (14 atoms, 384 k-points): 35 s on 16 vCPUs (Intel Xeon).", "Together these used 25 vCPU-minutes."]}}